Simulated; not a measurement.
{"material": "Pt(111) on BaO(001) (rock salt structure)", "family": "metal films on oxides and halides", "design": {"metal": "Pt(111)", "substrate": "BaO(001)"}, "interface": "Pt(111) on BaO(001) (rock salt structure)", "metal_structure": "fcc", "model": "A clean film on a clean face, at 0 K. It is strained to a common cell with at least six of its atoms to a layer, and never to a smaller one or a multiple of that, even where the two lattices match, so it usually meets the face at many different sites. The work of adhesion is the work to part them, or twice the metal's surface energy if that is less. The contact angle follows from it by the Young–Dupré equation.", "method": "r²SCAN+rVV10 with PAW at 450 eV, in the DFT code. The learned potential PET-MAD searched for the face's reconstruction and the film's placing, and DFT relaxed the lowest that it found, with the ceramic's lower half held and the film's outer layers rigid. There is no dipole correction. Each material's crystal and surface energy, and an insulator's band edges, were calculated once beforehand, and aren't among this design's timed runs.", "check_against_measurements": {"summary": "The work of adhesion was compared with published wetting, mostly read at second hand (Harding 1970, Ogino 1973, Li 1992, Gladkikh 2015, and others). Nearly all is of liquid drops, whose works were divided by 0.78, the median ratio of the liquids' measured tensions to the calculated surface energies. On 46 pairs, changes were 0.73 J/m² off, against 0.84 for predicting none, but changes of substrate alone were no better than predicting none, and Fe, Co and Ni on silica came out about 1 J/m² too low. So the least change is supported only for a change of metal. A single contact angle, fitted to all pairs, does better, at 0.60. Pairs that reacted in the laboratory were left out, though some are allowed here, such as Ti on MgO. The angle was not scored, and the height and the barrier are unchecked. Three pairs that were found later, on Y₂O₃ and BaTiO₃, were missed by 0.4 to 0.6 J/m², and leave those figures nearly as they are. Only 16 of the listed crystals were compared, so the rest are unchecked, as are films of Sb, Bi and compounds.", "properties": {"work of adhesion": {"bar": "missed, with an error in a change of 0.73 J/m² where at most 0.45 was allowed, and 73% of signs right where 80% were needed", "least_change_taken_as_resolved": "0.8 J/m²"}}, "failed": {"a work of adhesion's change between two substrates": "an error in a change of 0.68 J/m², against a bar of 0.45 and 0.60 for predicting no change"}}, "work_of_adhesion_J_per_m2": 1.18, "work_to_part_J_per_m2": 1.18, "work_to_part_before_sides_relax_J_per_m2": 1.65, "work_to_part_by_PET_MAD_J_per_m2": 0.8, "given_back_as_sides_relax_J_per_m2": {"film": 0.15, "ceramic": 0.32}, "contact_angle_degrees": 116, "metal_surface_energy_J_per_m2": 2.1, "ceramic_surface_energy_mean_of_both_faces_J_per_m2": 0.56, "first_layer_above_highest_ceramic_atom_angstrom": 2.37, "first_layer_to_nearest_ceramic_atom": {"Pt–Ba": {"least_angstrom": 3.04, "mean_angstrom": 3.35, "film_atoms": 16, "film_atoms_near_the_least": 9, "near_means_within_angstrom": 0.35}, "Pt–O": {"least_angstrom": 2.09, "mean_angstrom": 3.3, "film_atoms": 16, "film_atoms_near_the_least": 3, "near_means_within_angstrom": 0.35}}, "in_the_top_angstrom_of_a_cell_of_the_bare_face": "1 Ba and 1 O", "area_angstrom2": 106.6, "film_principal_strains": [0.0042, -0.0061], "angle_as_laid_between_film_shortest_in_plane_bond_and_face_shortest_repeat_degrees": 15.3, "k_mesh": [5, 2, 1], "electron_barrier_with_HSE06_edges_eV": 2.07, "ceramic_HSE06_gap_on_its_mesh_eV": 3.27, "barrier_range_over_the_middle_atoms_eV": 1.31, "barrier_definition": "The bulk's HSE06 conduction edge, lined up on the electrostatic potential at the slab's middle atoms, less the slab's r²SCAN+rVV10 Fermi level. The range is the span of those atoms' line-ups. That span is between single sites of a thin, relaxed slab, and isn't the mean's error. In 173 test designs the innermost atoms alone moved the mean by at most about 0.25 eV.", "bulk_HSE06_and_r2SCAN_edges_seconds_on_16_CPUs": 16, "structure_relaxed_by_PET_MAD": {"cell_angstrom": [[3.902, 3.902, 0.0], [-15.607, 11.705, 0.0], [0.0, 0.0, 26.484]], "elements": ["Ba", "Ba", "Ba", "Ba", "Ba", "Ba", "Ba", "O", "O", "O", "O", "O", "O", "O", "Ba", "Ba", "Ba", "Ba", "Ba", "Ba", "Ba", "O", "O", "O", "O", "O", "O", "O", "Ba", "Ba", "Ba", "Ba", "Ba", "Ba", "Ba", "O", "O", "O", "O", "O", "O", "O", "Pt", "Pt", "Pt", "Pt", "Pt", "Pt", "Pt", "Pt", "Pt", "Pt", "Pt", "Pt", "Pt", "Pt", "Pt", "Pt", "Pt", "Pt", "Pt", "Pt", "Pt", "Pt", "Pt", "Pt", "Pt", "Pt", "Pt", "Pt", "Pt", "Pt", "Pt", "Pt", "Pt", "Pt", "Pt", "Pt", "Pt", "Pt", "Pt", "Pt", "Pt", "Pt", "Pt", "Pt", "Pt", "Pt", "Pt", "Pt", "Pt", "Pt", "Pt", "Pt", "Pt", "Pt", "Pt", "Pt", "Pt", "Pt", "Pt", "Pt", "Pt", "Pt", "Pt", "Pt"], "positions_angstrom": [[-9.756, 13.652, 5.5], [-5.854, 9.75, 5.5], [-9.756, 9.75, 5.5], [-1.952, 5.848, 5.5], [-5.854, 5.848, 5.5], [-13.657, 13.652, 5.5], [-1.952, 1.947, 5.5], [3.875, 3.886, 5.596], [-7.83, 11.689, 5.596], [-11.732, 11.689, 5.596], [-3.928, 7.787, 5.596], [-7.83, 7.787, 5.596], [-0.027, 3.886, 5.596], [-3.928, 3.886, 5.596], [-11.705, 11.705, 8.231], [-7.803, 7.803, 8.231], [-7.803, 11.705, 8.231], [-3.902, 3.902, 8.231], [-3.902, 7.803, 8.231], [0.0, 0.0, 8.231], [-0.0, 3.902, 8.231], [-9.754, 13.656, 8.231], [-5.852, 9.754, 8.231], [-9.754, 9.754, 8.231], [-1.951, 5.852, 8.231], [-5.852, 5.852, 8.231], [1.951, 1.951, 8.231], [-1.951, 1.951, 8.231], [-9.738, 13.648, 11.223], [-5.936, 9.831, 11.155], [-9.652, 9.645, 11.16], [-1.917, 5.822, 11.108], [-5.858, 5.862, 11.222], [1.903, 2.002, 11.099], [-1.956, 1.966, 11.22], [-15.653, 11.766, 10.766], [-7.825, 11.746, 10.822], [-11.873, 11.902, 11.668], [-3.746, 7.672, 11.673], [-7.766, 7.783, 10.815], [-0.007, 3.937, 11.647], [-3.86, 3.867, 10.764], [-13.668, 17.601, 14.264], [-11.685, 19.521, 13.709], [-14.407, 20.284, 14.128], [-17.078, 21.016, 14.234], [-12.444, 22.25, 14.12], [-15.194, 23.034, 13.716], [-17.835, 23.719, 14.166], [-20.47, 24.419, 14.192], [-23.146, 25.127, 14.167], [-19.773, 21.782, 14.16], [-18.548, 26.398, 14.175], [-21.183, 27.09, 14.163], [-23.8, 27.738, 13.71], [-10.972, 16.85, 14.126], [-21.962, 29.802, 14.232], [-9.008, 18.808, 14.118], [-12.532, 16.49, 16.48], [-10.634, 18.495, 16.338], [-13.27, 19.211, 16.429], [-15.946, 19.904, 16.472], [-11.357, 21.133, 16.435], [-14.042, 21.902, 16.344], [-16.668, 22.601, 16.429], [-19.355, 23.316, 16.48], [-22.06, 24.078, 16.482], [-14.744, 24.53, 16.434], [-17.417, 25.28, 16.465], [-20.116, 26.022, 16.481], [-22.829, 26.79, 16.382], [-25.463, 27.507, 16.42], [-20.846, 28.707, 16.482], [-23.55, 29.426, 16.426], [-11.42, 15.396, 18.717], [-9.469, 17.347, 18.717], [-12.151, 18.078, 18.717], [-14.834, 18.81, 18.717], [-10.2, 20.029, 18.717], [-12.883, 20.761, 18.717], [-15.565, 21.492, 18.717], [-18.248, 22.224, 18.717], [-20.93, 22.956, 18.717], [-13.614, 23.443, 18.717], [-16.297, 24.175, 18.717], [-18.979, 24.906, 18.717], [-21.662, 25.638, 18.717], [-24.344, 26.37, 18.717], [-19.711, 27.589, 18.717], [-22.393, 28.32, 18.717], [-13.696, 17.672, 20.984], [-11.745, 19.623, 20.984], [-14.427, 20.354, 20.984], [-17.11, 21.086, 20.984], [-12.476, 22.305, 20.984], [-15.159, 23.037, 20.984], [-17.841, 23.768, 20.984], [-20.524, 24.5, 20.984], [-23.206, 25.232, 20.984], [-19.792, 21.818, 20.984], [-18.573, 26.451, 20.984], [-21.255, 27.182, 20.984], [-23.938, 27.914, 20.984], [-11.013, 16.94, 20.984], [-21.987, 29.865, 20.984], [-9.062, 18.891, 20.984]]}, "structure_relaxed_by_DFT": {"cell_angstrom": [[3.902, 3.902, 0.0], [-15.607, 11.705, 0.0], [0.0, 0.0, 26.484]], "elements": ["Ba", "Ba", "Ba", "Ba", "Ba", "Ba", "Ba", "O", "O", "O", "O", "O", "O", "O", "Ba", "Ba", "Ba", "Ba", "Ba", "Ba", "Ba", "O", "O", "O", "O", "O", "O", "O", "Ba", "Ba", "Ba", "Ba", "Ba", "Ba", "Ba", "O", "O", "O", "O", "O", "O", "O", "Pt", "Pt", "Pt", "Pt", "Pt", "Pt", "Pt", "Pt", "Pt", "Pt", "Pt", "Pt", "Pt", "Pt", "Pt", "Pt", "Pt", "Pt", "Pt", "Pt", "Pt", "Pt", "Pt", "Pt", "Pt", "Pt", "Pt", "Pt", "Pt", "Pt", "Pt", "Pt", "Pt", "Pt", "Pt", "Pt", "Pt", "Pt", "Pt", "Pt", "Pt", "Pt", "Pt", "Pt", "Pt", "Pt", "Pt", "Pt", "Pt", "Pt", "Pt", "Pt", "Pt", "Pt", "Pt", "Pt", "Pt", "Pt", "Pt", "Pt", "Pt", "Pt", "Pt", "Pt"], "positions_angstrom": [[-9.756, 13.652, 5.5], [-5.854, 9.75, 5.5], [-9.756, 9.75, 5.5], [-1.952, 5.848, 5.5], [-5.854, 5.848, 5.5], [-13.657, 13.652, 5.5], [-1.952, 1.947, 5.5], [3.875, 3.886, 5.596], [-7.83, 11.689, 5.596], [-11.732, 11.689, 5.596], [-3.928, 7.787, 5.596], [-7.83, 7.787, 5.596], [-0.027, 3.886, 5.596], [-3.928, 3.886, 5.596], [-11.705, 11.705, 8.231], [-7.803, 7.803, 8.231], [-7.803, 11.705, 8.231], [-3.902, 3.902, 8.231], [-3.902, 7.803, 8.231], [0.0, 0.0, 8.231], [0.0, 3.902, 8.231], [-9.754, 13.656, 8.231], [-5.852, 9.754, 8.231], [-9.754, 9.754, 8.231], [-1.951, 5.852, 8.231], [-5.852, 5.852, 8.231], [1.951, 1.951, 8.231], [-1.951, 1.951, 8.231], [-9.757, 13.668, 11.142], [-5.939, 9.841, 11.098], [-9.677, 9.677, 11.085], [-1.918, 5.829, 11.077], [-5.865, 5.875, 11.136], [1.884, 2.028, 11.071], [-1.96, 1.972, 11.134], [-15.67, 11.754, 10.759], [-7.835, 11.733, 10.787], [-11.91, 11.936, 11.657], [-3.735, 7.663, 11.656], [-7.798, 7.796, 10.785], [-0.019, 3.946, 11.646], [-3.891, 3.878, 10.762], [-13.666, 17.619, 14.172], [-11.712, 19.564, 13.734], [-14.425, 20.304, 14.077], [-17.082, 21.042, 14.147], [-12.449, 22.283, 14.071], [-15.196, 23.052, 13.721], [-17.848, 23.734, 14.093], [-20.488, 24.449, 14.104], [-23.161, 25.15, 14.088], [-19.777, 21.807, 14.087], [-18.553, 26.414, 14.094], [-21.193, 27.118, 14.087], [-23.839, 27.79, 13.718], [-10.985, 16.868, 14.076], [-21.96, 29.815, 14.144], [-9.013, 18.84, 14.07], [-12.526, 16.479, 16.394], [-10.623, 18.478, 16.276], [-13.255, 19.202, 16.331], [-15.943, 19.896, 16.393], [-11.348, 21.11, 16.327], [-14.04, 21.895, 16.272], [-16.664, 22.599, 16.329], [-19.359, 23.313, 16.392], [-22.049, 24.063, 16.385], [-14.743, 24.52, 16.325], [-17.418, 25.276, 16.372], [-20.106, 26.006, 16.384], [-22.808, 26.763, 16.303], [-25.441, 27.489, 16.325], [-20.831, 28.687, 16.383], [-23.536, 29.395, 16.322], [-11.409, 15.364, 18.607], [-9.459, 17.315, 18.607], [-12.141, 18.046, 18.607], [-14.823, 18.778, 18.607], [-10.19, 19.997, 18.607], [-12.872, 20.728, 18.607], [-15.555, 21.46, 18.607], [-18.237, 22.192, 18.607], [-20.92, 22.923, 18.607], [-13.604, 23.411, 18.607], [-16.286, 24.142, 18.607], [-18.969, 24.874, 18.607], [-21.651, 25.606, 18.607], [-24.334, 26.337, 18.607], [-19.7, 27.556, 18.607], [-22.383, 28.288, 18.607], [-13.685, 17.64, 20.873], [-11.735, 19.59, 20.873], [-14.417, 20.322, 20.873], [-17.099, 21.054, 20.873], [-12.466, 22.273, 20.873], [-15.148, 23.004, 20.873], [-17.831, 23.736, 20.873], [-20.513, 24.468, 20.873], [-23.196, 25.199, 20.873], [-19.782, 21.785, 20.873], [-18.562, 26.418, 20.873], [-21.245, 27.15, 20.873], [-23.927, 27.882, 20.873], [-11.003, 16.908, 20.873], [-21.976, 29.832, 20.873], [-9.052, 18.859, 20.873]]}, "notes_on_the_results": {"warnings": ["The ceramic's top, from which the height is taken, is at its highest O, and 0.70 Å above the bare face's. Of the atoms in its outer 1 Å, 3 of 7 O have risen by 0.79 to 0.80 Å, 7 of 7 Ba have risen by 0.12 to 0.19 Å and 1 of 7 O has sunk by 0.10 Å. The rest have kept their heights within 0.1 Å.", "The ceramic itself would cleave for less than the work of adhesion, at 1.12 J/m²."]}, "run_times": ["search of a film's placings with PET-MAD (106 atoms): 60 s on 16 vCPUs (AMD EPYC).", "r²SCAN+rVV10 relaxation of a slab, 5 runs (42 to 106 atoms): 31 to 415 s each on 16 vCPUs (AMD EPYC).", "r²SCAN+rVV10 levels of a slab (106 atoms): 123 s on 16 vCPUs (AMD EPYC)."]}